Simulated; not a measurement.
{"film": "amorphous In–Ga–Zn oxide (In:Ga:Zn = 2:2:1)", "defect": "one added H", "method": "Plane-wave PAW DFT in VASP 6.6.1, with the potentials In_d, Ga_d_GW, Zn, O and H, at 450 eV, in a periodic amorphous cell of about 72 metal atoms, made self-consistent at the one k-point (¼, ¼, ¼). Each run begins with a rough one in PBEsol, which in a charged cell gives a BRMIX warning, as it starts from neutral atoms. Every run is a single point at a structure that r²SCAN relaxed in our DFT code, in a cell that a learned potential had quenched. A defect's structure is a minimum from a search about one site. It needn't be the lowest there, nor its charge the stable one. The cell has one defect for about 100 O, and a uniform background cancels any charge. Its O are matched to the perfect film's by the least movement, which also names any vacant site, and a distance from the defect is from the nearest of that site and its H. r²SCAN and LAK are meta-GGAs, and HSE06 is a screened hybrid. A shift is a core electron's binding energy, as XPS sees it, less its element's mean in the perfect cell. An initial-state shift has no hole, and is that of the depth of r²SCAN's 1s level, for the metals too. A shift with the hole comes from the cost in total energy of taking an electron from one atom's O 1s, In 3d, Ga 2p or Zn 2p shell and out of the cell, while the valence electrons relax, without spin, and the atoms and the other core electrons are held. That cost less the 1s level's depth is set against its mean over eight O, or two atoms of that metal, drawn at random from the perfect cell, and the difference is added to the initial-state shift. A defect's cell is aligned with the perfect one on the levels of the half of the atoms that lie furthest from the defect. The atoms described are any hydroxyl's O, the nearest metal to any H on metal and, where electrons are trapped, the nearby metal or pair of metals whose spheres gain most s electrons in r²SCAN. Beside an H, those must also match the metals that hold the electrons in our DFT code. If that leaves no O or no metal, the most changed one is added, which is that within 4 Å whose 1s level the defect moves most, up or down. In, Ga and Zn count as bonded to O within 2.65, 2.35 and 2.5 Å, and to H within 2.45, 2.2 and 2.25, and H to O within 1.3.", "film's_making": "The film is modelled by 8 cubic, periodic and stoichiometric cells of 168 atoms, with no surface and no hydrogen of their own. A learned potential cooled each from a melt, at 10 K/ps from 1,900 to 700 K, at no pressure. r²SCAN relaxed the cells to zero pressure, though a cube keeps a shear stress of about 1 GPa, and aged them: it put a vacancy (neutral, and +2) or a proton at each O, or a hydride beside each metal atom, relaxed, undid that and relaxed again, and kept any form that was over 0.04 eV lower with no O–O or metal–metal bond. A wider search can still find lower ones. A sputtered or ALD film isn't made so, and its structure may differ.", "known_errors": "An initial-state shift can have the wrong sign beside a defect: in our first 450 or so defects, r²SCAN's hole added 0.4 to 1.0 eV at a hydroxyl, and took 0.3 to 1.0 eV from a metal with trapped electrons, 0.2 ± 0.1 from a hydride's metal and 0.1 ± 0.2 from an O beside a vacancy. Beside a charged defect that was alone, with no free carriers, the shifts would be roughly 0.2 eV higher for each positive charge and lower for each negative one, which can be 100% of them, and that isn't added. The few drawn atoms leave the zero of the shifts with a hole unsure by about 0.04 eV, or 8% of a shift of 0.5 eV. In five defects' cells, a cutoff of 600 eV or four k-points moved r²SCAN's shifts by at most 0.01 eV, or 2% of their mean size. Between gases, such shifts were within about 5% of those of PySCF with all electrons, though each metal had only two or three gases. No larger cell was tried, and no second code has repeated a film.", "lab_check": "Against hydroxyls' measured O 1s shifts in eight crystalline hydroxides and oxyhydroxides, r²SCAN's were 14% (0.16 eV) off on average, mostly too small, which passes our bar of 25%. LAK's and HSE06's were 12% off. In amorphous InGaZnO₄, ZnGa₂O₄ and ZnAl₂O₄, seven separations of O 1s from a metal's line, less the same in that metal's own oxide, were 92% (0.23 eV) off in r²SCAN, which misses that bar, though the sources themselves scatter by 0.1 to 0.3 eV. The shifts of metal–metal bonds in GaSe and InSe had the right sign and were 33% too small, but are too few for a test. No shift at a vacancy or a hydride was checked.", "series": "XPS shifts: added H atoms in amorphous In–Ga–Zn oxide (In:Ga:Zn = 2:2:1)", "cell": {"name": "cell 6, site 159", "atoms_with_no_defect": "In28 Ga28 Zn14 O98", "side_Å": 13.03, "film's_density_g/cm³": 5.88}, "charge": "−1", "hydrogen_is": "H on metal", "atoms_within_4_Å_of_the_defect_or_described_below,_by_their_numbers_in_this_cell,_xyz_in_Å": "H 168: 0.00 0.00 0.00; Zn 63: 0.50 1.45 0.42; In 24: 1.12 -1.96 -0.45; O 114: -2.32 -0.87 -0.44; In 9: -1.45 -0.04 -2.19; O 79: 2.62 -0.70 0.28; O 99: 0.43 0.81 -2.71; O 143: -0.36 -2.03 -2.02; O 100: -0.29 2.93 -0.61; O 164: 1.88 1.73 1.68; O 76: -0.69 -2.96 0.47; O 159: 1.30 -1.26 2.77; Ga 28: -1.93 -2.63 -1.06; O 128: 2.33 -1.40 -2.30; In 15: 3.29 0.35 -1.36; O 113: -1.56 -1.13 3.06; Ga 45: 0.62 2.74 -2.29; In 22: 2.90 -0.02 2.21; Zn 68: -3.63 0.07 0.52; Ga 51: -0.05 -0.36 3.72; Ga 39: -1.51 -2.73 2.13; O 156: -2.72 1.85 -2.16; O 145: 2.48 2.43 -1.90", "about_this_form": ["This form came from a search for H on metal, which usually isn't the lowest at this charge: in r²SCAN a hydroxyl beside a metal–metal bond is often lower."], "atoms": [{"line": "O 1s of atom 79", "is": "the most changed O within 4 Å", "neighbours_(and_how_many_O_each_metal_has)": "In at 2.06 Å (5 O), In at 2.07 Å (5 O), In at 2.09 Å (5 O)", "from_the_defect_Å": 2.73, "in_the_perfect_film": "In at 2.07 Å (5 O), In at 2.08 Å (6 O), In at 2.11 Å (5 O)", "moved_from_there_Å": 0.43, "initial-state_shift_in_r²SCAN_eV": -0.05, "of_which_the_change_from_the_perfect_film_eV": -0.31, "shift_with_the_hole_eV": {"r²SCAN": -0.25, "LAK": -0.28, "HSE06": -0.23}}, {"line": "Zn 2p of atom 63", "is": "the nearest metal to an H on metal", "neighbours": "O at 1.89 and 1.97 Å; H at 1.59 Å; nearest metal Ga at 3.01 Å", "from_the_defect_Å": 1.59, "in_the_perfect_film": "O at 1.85, 2.02, 2.03 and 2.13 Å; nearest metal Ga at 2.75 Å", "moved_from_there_Å": 1.38, "initial-state_shift_in_r²SCAN_eV": 1.19, "of_which_the_change_from_the_perfect_film_eV": 0.7, "shift_with_the_hole_eV": {"r²SCAN": 0.72, "LAK": 0.68, "HSE06": 0.73}}], "other_atoms_within_4_Å": {"columns": "the atom (and its neighbours), its distance from the defect in Å, its initial-state shift in r²SCAN, and the change in that from the perfect film, in eV", "rows": ["In 24 (5 O and 1 H, was 5 O) 2.30 0.40 -0.08", "O 114 (InGaZn) 2.52 -0.32 -0.13", "In 9 (5 O, was 6 O) 2.63 0.50 0.06", "O 99 (InGa2) 2.86 0.07 -0.08", "O 143 (In2GaZn) 2.89 0.08 -0.06", "O 100 (InGaZn2) 3.01 0.44 0.20", "O 164 (In2Zn) 3.06 -0.19 0.08", "O 76 (InGa2Zn) 3.07 0.16 -0.06", "O 159 (In2Ga) 3.31 0.33 0.02", "Ga 28 (5 O) 3.43 -0.15 -0.05", "O 128 (In2Ga2) 3.56 -0.03 -0.18", "In 15 (5 O, was 6 O) 3.58 0.26 0.14", "O 113 (Ga2Zn) 3.61 -0.06 0.08", "Ga 45 (5 O) 3.63 0.02 -0.08", "In 22 (5 O) 3.65 -0.08 -0.04", "Zn 68 (4 O) 3.67 0.11 0.01", "Ga 51 (4 O) 3.74 -0.05 0.11", "Ga 39 (4 O) 3.78 -0.04 0.03", "O 156 (InGaZn2) 3.93 0.05 0.06", "O 145 (In2Ga2, was InGa2Zn) 3.96 0.05 -0.16"]}, "initial-state_shifts_in_r²SCAN_of_the_cell's_98_O": {"mean_change_from_the_perfect_film_of_the_12_within_4_Å_eV": -0.04, "greatest_eV": {"here": 0.94, "at_the_same_sites_in_the_perfect_film": 0.91}, "number_over_+0.8_eV": {"here": 1, "at_the_same_sites_in_the_perfect_film": 2}}, "rough_addition_to_the_shifts_beside_the_defect_if_it_were_alone,_with_no_background_or_free_carriers,_as_a_point_charge_in_the_film's_calculated_static_permittivity_eV": -0.21, "mean_seconds_for_one_hole_on_16_vCPUs,_with_the_last_two_starting_from_r²SCAN's_orbitals": {"the start in PBEsol": 272, "r²SCAN": 394, "LAK": 479, "HSE06": 2488}, "run_times": ["r²SCAN ground state, with core levels and field gradients, in VASP, 2 runs (168 to 169 atoms): 792 to 898 s each on 16 vCPUs (AMD EPYC, Intel Xeon).", "single points with a core hole in r²SCAN, then LAK, then HSE06, in VASP, 2 runs (169 atoms): 3,543 to 3,725 s each on 16 vCPUs (Intel Xeon).", "LAK ground state, with core levels and field gradients, in VASP (169 atoms): 808 s on 16 vCPUs (AMD EPYC).", "HSE06 ground state, with core levels and field gradients, in VASP (169 atoms): 4,366 s on 16 vCPUs (AMD EPYC)."]}